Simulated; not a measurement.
{"formula": "CaLa2F8", "space_group": "C2/m", "property": "electric field gradients and quadrupole couplings", "method": {"name": "r²SCAN", "program": "dft", "known_error": "In our tests on 74 crystals, 83 quadrupole couplings of various elements lay typically 10% from the measured ones, and within 25% four times in five, though small ones can be far off."}, "notes": ["The gradients are for atoms at rest. Vzz is the tensor's principal value of largest size. A coupling is the size of eQVzz/h, for the isotope's tabulated quadrupole moment Q (Stone, IAEA, INDC(NDS)-0833, 2021). A site's number counts its element's sites in the structure's order.", "The remaining notes are on the crystal's structure and ground state.", "The gap of a halide in r²SCAN is typically 25 to 35% too narrow, by our tests."], "caution": "Some of these results are doubtful; see the notes after them.", "structure": {"cell": {"a": 14.123, "b": 4.007, "c": 5.624, "beta": 111.75}, "sites": [["Ca", "2a", 0, 0, 0], ["La", "4i", 0.3327, 0, 0.3287], ["F", "4i", 0.0959, 0, 0.4321], ["F", "4i", 0.1662, 0, 0.9574], ["F", "4i", 0.2879, 0, 0.6953], ["F", "4i", 0.4791, 0, 0.2151]], "relaxed_in": "r²SCAN", "starting_structure": "a calculated one from the Alexandria database"}, "values": {"sites": {"Ca": {"Vzz_1e21_V_per_m2": -2.43, "asymmetry": 0.81, "isotope": "43Ca", "quadrupole_coupling_size_MHz": 2.39, "highest_NQR_line_MHz": 0.477}, "La": {"Vzz_1e21_V_per_m2": 8.17, "asymmetry": 0.22, "Vzz_axis": "towards a neighbouring F", "isotope": "139La", "quadrupole_coupling_size_MHz": 40.7, "highest_NQR_line_MHz": 8.68}, "F1": {"Vzz_1e21_V_per_m2": -2.62, "asymmetry": 0.08}, "F2": {"Vzz_1e21_V_per_m2": 1.2, "asymmetry": 0.19}, "F3": {"Vzz_1e21_V_per_m2": -2.07, "asymmetry": 0.24}, "F4": {"Vzz_1e21_V_per_m2": 1.3, "asymmetry": 0.02}}}, "ground_state": {"method": "r²SCAN", "program": "dft", "energy_above_hull_meV_per_atom": 32, "magnetic_order": "none"}, "notes_on_the_results": {"notes": ["Where the asymmetry is near 1, Vzz's sign and axis say little."]}, "run_times": {"this_property": ["r²SCAN single point with electric field gradients (11 atoms, 243 k-points): 13 s on 4 vCPUs (AMD EPYC)."]}}